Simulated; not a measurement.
{"formula": "PuMo6Se8", "space_group": "R-3", "property": "altermagnetism and spin splitting", "method": {"name": "r²SCAN", "program": "dft", "known_error": "Its classing of a given order agreed with a second analysis for all 137 antiferromagnets in our tests, so it is as sure as the calculated order and structure."}, "notes": ["These values belong to the calculated collinear order, which may well not be the real one, and another order would have others.", "The values leave out spin–orbit coupling.", "The remaining notes are on the crystal's structure and ground state.", "A partly filled 5f shell has several states in r²SCAN, and a calculation can end in one that is up to 0.1 eV per atom above the lowest, with another gap and another ranking of the magnetic orders. In our tests, r²SCAN's volumes for metals with moments on plutonium ran from 6% too small to 10% too large.", "The moments on plutonium are the spins alone, without the orbital moment, which opposes the spin and is usually as large or larger. The real moments on plutonium, and their order, may be quite different, and in many such metals they vanish. With five 5f electrons plutonium's real moment is about 1 μB at most, and with six it is zero, so a larger spin here doesn't mean a larger real moment.", "DFT can miss strong correlation in the 5f bands of plutonium, so the real states at the Fermi level may be quite different.", "r²SCAN can give a metal moments that are too large, or that the real one lacks, and can choose the wrong order."], "caution": "The crystal's structure or ground state is in some doubt; see the notes after the results.", "structure": {"cell": {"a": 9.506, "c": 11.979}, "sites": [["Pu", "3a", 0, 0, 0], ["Mo", "18f", 0.0164, 0.169, 0.4075], ["Se", "6c", 0, 0, 0.2408], ["Se", "18f", 0.0042, 0.6284, 0.7496]], "relaxed_in": "r²SCAN", "starting_structure": "a calculated one from the Materials Project"}, "values": {"is_altermagnet": false, "largest_spin_moment_within_a_sphere_μB": 4.93}, "ground_state": {"method": "r²SCAN", "program": "dft", "energy_above_hull_meV_per_atom": 0, "magnetic_order": "antiferromagnetic", "kind_of_order_is_decided_in_this_method": false}, "notes_on_the_results": {"notes": ["In the calculated order, spins are opposed in 1/3 of the Pu–Pu pairs at 6.79 Å and in 2/3 at 9.51 Å. The real crystal's pattern can be another.", "It isn't an altermagnet, since a translation takes one spin's atoms to the other's, which makes the two spins' bands the same at every k-point. None of the orders that were searched is one.", "The remaining notes are on the crystal's structure and ground state.", "The magnetic order is undecided, since the lowest states are too close to rank with confidence.", "In its magnetic order, a distortion strains the crystal by up to 0.3% and shifts atoms by up to 0.02 Å, which is averaged out in the structure that is given."]}}